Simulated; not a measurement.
{"formula": "Ti2Pt2Cu2InAl", "space_group": "P-4m2", "property": "plasma frequency and Fermi velocity", "method": {"name": "r²SCAN", "program": "The DFT code and BoltzTraP2 26.3.1", "known_error": "In our tests on 28 metals, its plasma frequencies missed the measured ones by 13% in the median and were mostly too high, most of all in the magnets Fe and FeSn, at 1.7 and 2.6 times the measured."}, "notes": ["BoltzTraP2 interpolated the bands from 168 irreducible k-points. The sums over the Fermi surface are at 300 K, without spin–orbit coupling. The plasma frequency is Drude's, unscreened. All electrons are taken to have one mean free path λ, which isn't calculated. Correlations that make electrons heavier are left out."], "structure": {"cell": {"a": 4.341, "c": 6.388}, "sites": [["Ti", "1a", 0, 0, 0], ["Ti", "1c", 0.5, 0.5, 0.5], ["Pt", "2g", 0, 0.5, 0.271], ["Cu", "2g", 0, 0.5, 0.7305], ["In", "1b", 0.5, 0.5, 0], ["Al", "1d", 0, 0, 0.5]], "relaxed_in": "r²SCAN", "starting_structure": "a calculated one from the Open Quantum Materials Database"}, "values": {"plasma_frequency_eV": 2.22, "rms_fermi_velocity_1e5_m_per_s": 2.48, "resistivity_times_mean_free_path_1e-16_ohm_m2": 27.7, "lowest_plasma_frequency_eV": 1.93, "highest_plasma_frequency_eV": 2.35, "resistivity_times_mean_free_path_along_best_axis_1e-16_ohm_m2": 26.1, "resistivity_times_mean_free_path_along_worst_axis_1e-16_ohm_m2": 31.5}, "ground_state": {"method": "r²SCAN", "program": "dft", "energy_above_hull_meV_per_atom": 6, "magnetic_order": "none"}, "notes_on_the_results": {"notes": ["The plasma frequency is 2.35 eV in the ab plane and 1.93 along c, with a root mean square of 2.22. On their own k-mesh, these sums have 0.46 states per eV and atom at the Fermi level.", "The resistivity times λ is 26.1 × 10⁻¹⁶ Ω m² in the ab plane and 31.5 along c, with a harmonic mean of 27.7."]}, "run_times": {"this_property": ["r²SCAN single point with band energies, 2 runs (8 atoms, 384 k-points): 29 s (bands at 75 k-points) and 41 s (bands at 168 k-points) on 4 vCPUs (AMD EPYC).", "r²SCAN single point with band energies (8 atoms, 384 k-points, bands at 320 k-points): 17 s on 16 vCPUs (AMD EPYC).", "BoltzTraP2, band interpolation and Boltzmann transport, 2 runs (8 atoms, 5 bands): 3 s (75 irreducible k-points) and 3 s (168 irreducible k-points) on 4 vCPUs (Intel Xeon).", "Together these used 9.6 vCPU-minutes."]}}